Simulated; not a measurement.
{"formula": "LaCu9Ag2", "space_group": "R-3m", "property": "relaxed structure and formation energy", "method": {"name": "r²SCAN", "program": "dft", "known_error": "On alloys and other crystals with few anions or none in our tests, it missed measured formation enthalpies by 0.05 eV per atom and volumes by 1.5% on average. Its competing phases and elements may have used any of our builds. Put on one zero, their energies agreed within 0.13 meV per atom in nine of ten, but about one magnetic run in fifty ended in another state."}, "notes": ["A learned potential took the relaxation's first steps, and DFT finished it. No distortion of lower symmetry was looked for, except any that an order of spins or orbitals brings, so the crystal may be unstable against one.", "The hull is built from a list of measured and predicted phases of these elements, in the same method. Most of those were relaxed by a learned potential and then loosely by DFT, which in a few left the potential's cell as it was.", "In our tests the cohesive energies of 22 transition metals missed by 0.4 eV per atom on average, and a compound carries its elements' errors in proportion.", "The states at the Fermi level are averaged over about 0.1 eV.", "A label such as Cu1 counts that element's sites, in the structure's order.", "The formation energy is relative to double hcp La, fcc Cu and fcc Ag.", "Our list of phases has no other structure of this formula, so none was compared."], "structure": {"cell": {"a": 5.014, "c": 23.823}, "sites": [["La", "3a", 0, 0, 0], ["Cu", "3b", 0, 0, 0.5], ["Cu", "6c", 0, 0, 0.3334], ["Cu", "18h", 0.1651, 0.8349, 0.2475], ["Ag", "6c", 0, 0, 0.1464]], "relaxed_in": "r²SCAN", "before_relaxation": {"source": "a calculated one from the Alexandria database", "space_group": "R-3m", "cell": {"a": 5.068, "c": 24.148}, "sites": [["La", "3a", 0, 0, 0], ["Cu", "3b", 0, 0, 0.5], ["Cu", "6c", 0, 0, 0.3333], ["Cu", "18h", 0.1652, 0.8348, 0.2478], ["Ag", "6c", 0, 0, 0.1458]]}}, "values": {"formation_energy_eV_per_atom": -0.064, "energy_above_hull_meV_per_atom": 30, "cohesive_energy_eV_per_atom": 3.79, "band_gap_eV": 0.0, "states_at_fermi_level_per_eV_per_atom": 0.37, "unenhanced_sommerfeld_coefficient_mJ_per_K2_per_mol_of_atoms": 0.87, "density_g_per_cm3": 8.9, "volume_Å3_per_atom": 14.41, "magnetic_order": "none", "dimensions_of_bonding": 3, "is_polar": false, "nearest_neighbours_Å": {"Cu–Cu": 2.42, "Cu–Ag": 2.8, "La–Cu": 2.89}, "neighbours": {"La": "18 Cu (6 at 2.89 and 12 at 3.23 Å) and 2 Ag at 3.49 Å", "Cu1": "6 Cu at 2.42 Å and 6 Ag at 2.93 Å [icosahedron]", "Cu2": "9 Cu (3 at 2.50, 3 at 2.51 and 3 at 2.89 Å) and 3 La at 2.89 Å", "Cu3": "7 Cu at 2.42 to 2.53 Å, 3 Ag (1 at 2.80 and 2 at 2.89 Å) and 2 La at 3.23 Å [icosahedron]", "Ag": "12 Cu (3 at 2.80, 6 at 2.89 and 3 at 2.93 Å), 3 Ag at 3.05 Å and 1 La at 3.49 Å"}, "lowest_mixture_of_other_formulas": [{"formula": "LaCu13", "space_group": "Fm-3c", "share_of_atoms": 0.526, "formation_energy_eV_per_atom": -0.077, "structure_is_from": "the Materials Project"}, {"formula": "Cu", "share_of_atoms": 0.261}, {"formula": "La14Ag51", "space_group": "P-6", "share_of_atoms": 0.212, "formation_energy_eV_per_atom": -0.253, "structure_is_from": "the Materials Project"}], "energy_above_that_mixture_meV_per_atom": 30}, "notes_on_the_results": {"notes": ["The relaxed crystal is itself among the listed phases, one from Alexandria.", "No lower state came from starting with parallel spins."]}, "run_times": {"relaxation_and_ground_state": ["The learned potential PET-MAD, first guess at the structure, which DFT may not use (12 atoms): 15 s on 4 vCPUs (AMD EPYC).", "r²SCAN single point, 5 runs (12 atoms): from 11 s (64 k-points, spin-polarised) to 23 s (196 k-points, spin-polarised, light settings) on 4 vCPUs (AMD EPYC), summing to 82 s.", "r²SCAN relaxation (12 atoms, 256 k-points, 5 steps): 11 s on 16 vCPUs (AMD EPYC).", "r²SCAN single point with band energies (12 atoms, 256 k-points, bands at 150 k-points): 14 s on 16 vCPUs (AMD EPYC).", "Together these used 13 vCPU-minutes."]}}